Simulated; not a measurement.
{"formula": "SbPSe3", "space_group": "Pnma", "property": "effective masses", "method": {"name": "r²SCAN+rVV10 without spin–orbit coupling or phonons, as the bare bands' conductivity masses, averaged over each edge's carriers at 300 K", "program": "The DFT code and BoltzTraP2 26.3.1", "known_error": "In our tests against HSE06 with spin–orbit coupling, r²SCAN's mean masses were 8% off for the electrons of 12 semiconductors and 13% off for the holes of nine, which were mostly too light."}, "notes": ["A carrier's mass is the harmonic mean over directions.", "The distance to the next band is the least at one k-point, among the states within 0.1 eV of the edge.", "Coordinates of k are in the reciprocal axes of the conventional cell."], "caution": "The crystal's structure or ground state is in some doubt; see the notes after the results.", "values": {"electron_mass_mₑ": 0.17, "electron_masses_by_direction_mₑ": {"along b": 0.097, "along a": 0.14, "along c": 1.5}, "electron_density_of_states_mass_mₑ": 0.39, "effective_density_of_conduction_states_at_300_K_per_cm3": 6.2e+18, "conduction_bottom_at": "near k = (0.47, 0, 0)", "distance_to_the_next_conduction_band_eV": 0.0, "hole_mass_mₑ": 0.49, "hole_masses_by_direction_mₑ": {"along b": 0.29, "along a": 0.49, "along c": 1.6}, "hole_density_of_states_mass_mₑ": 0.84, "effective_density_of_valence_states_at_300_K_per_cm3": 1.9e+19, "valence_top_at": "near k = (0, 0.16, 0)", "distance_to_the_next_valence_band_eV": 0.05}, "structure": {"cell": {"a": 9.251, "b": 3.777, "c": 14.223}, "sites": [["Sb", "4c", 0.0451, 0.25, 0.1405], ["P", "4c", 0.1398, 0.25, 0.5438], ["Se", "4c", 0.0147, 0.25, 0.3935], ["Se", "4c", 0.1773, 0.25, 0.9774], ["Se", "4c", 0.2833, 0.25, 0.7119]], "relaxed_in": "r²SCAN+rVV10", "starting_structure": "a calculated one from the Alexandria database"}, "ground_state": {"method": "r²SCAN+rVV10", "program": "dft", "energy_above_hull_meV_per_atom": 92, "magnetic_order": "none"}, "notes_on_the_results": {"notes": ["The remaining notes are on the crystal's structure and ground state.", "In r²SCAN+rVV10, a gap as narrow as this crystal's is often half the real one, or less."]}, "run_times": {"this_property": ["r²SCAN+rVV10 single point with band energies, 6 runs (20 atoms, 48 k-points): from 21 s (bands at 36 k-points) to 49 s (bands at 320 k-points) on 16 vCPUs (Intel Xeon), summing to 3.6 min.", "r²SCAN+rVV10 single point with band energies (20 atoms, 48 k-points, bands at 1 k-point): 27 s on 4 vCPUs (Intel Xeon).", "BoltzTraP2, band interpolation and Boltzmann transport (20 atoms, 4 bands, 719 irreducible k-points): 20 s on 4 vCPUs (AMD EPYC).", "Together these used 61 vCPU-minutes."]}}